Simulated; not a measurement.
{"formula": "CsSrMn2I8", "space_group": "P-3", "property": "plasma frequency and Fermi velocity", "method": {"name": "r²SCAN+U+rVV10 (U = 1.7 eV on Mn)", "program": "The DFT code and BoltzTraP2 26.3.1", "known_error": "In our tests on 28 metals, its plasma frequencies missed the measured ones by 13% in the median and were mostly too high, most of all in the magnets Fe and FeSn, at 1.7 and 2.6 times the measured."}, "notes": ["BoltzTraP2 interpolated the bands from 512 irreducible k-points. The sums over the Fermi surface are at 300 K, without spin–orbit coupling. The plasma frequency is Drude's, unscreened. All electrons are taken to have one mean free path λ, which isn't calculated. Correlations that make electrons heavier are left out.", "These figures depend on the U, and this method can leave a real Mott insulator metallic.", "These are the figures of the magnetic order that is given, and can change much with that order.", "The remaining notes are on the crystal's structure and ground state.", "r²SCAN+U+rVV10 can choose the wrong magnetic order, or give one to a crystal that really has none."], "caution": "The crystal's structure or ground state is in some doubt; see the notes after the results.", "structure": {"cell": {"a": 7.419, "c": 10.914}, "sites": [["Cs", "1a", 0, 0, 0], ["Sr", "1b", 0, 0, 0.5], ["Mn", "2d", "1/3", "2/3", 0.2409], ["I", "2d", "1/3", "2/3", -0.0032], ["I", "6g", 0.0215, 0.3521, 0.6853]], "relaxed_in": "r²SCAN+U+rVV10 (U = 1.7 eV on Mn)", "starting_structure": "a calculated one from the Alexandria database"}, "values": {"plasma_frequency_eV": 0.77, "rms_fermi_velocity_1e5_m_per_s": 1.23, "resistivity_times_mean_free_path_1e-16_ohm_m2": 112, "lowest_plasma_frequency_eV": 0.44, "highest_plasma_frequency_eV": 0.89, "resistivity_times_mean_free_path_along_best_axis_1e-16_ohm_m2": 85.3, "resistivity_times_mean_free_path_along_worst_axis_1e-16_ohm_m2": 290, "spin_polarisation_of_current_percent": 100}, "ground_state": {"method": "r²SCAN+U+rVV10", "program": "dft", "energy_above_hull_meV_per_atom": 107, "magnetic_order": "ferromagnetic", "kind_of_order_is_decided_in_this_method": false}, "notes_on_the_results": {"notes": ["The plasma frequency is 0.89 eV in the ab plane and 0.44 along c, with a root mean square of 0.77.", "The resistivity times λ is 85.3 × 10⁻¹⁶ Ω m² in the ab plane and 290 along c, with a harmonic mean of 112.", "The mean plasma frequency is 0.77 eV for the majority spin and 0.00 eV for the minority spin, which add in squares. In these sums the two spins have 0.65 and 0.00 states per eV and atom. With one relaxation time, the current's spin polarisation is 100%, in favour of the majority spin.", "The remaining notes are on the crystal's structure and ground state.", "The magnetic order is undecided, since the lowest states are too close to rank with confidence.", "The ground state's Fermi level lies about 0.2 eV below a gap of about 3.3 eV, with 1 hole between them for every 12 atoms.", "The crystal comes out as a metal with its U, which suits insulators: a U favours moments, and an order of charges or orbitals that would open a gap can be missed."]}, "run_times": {"this_property": ["r²SCAN+U+rVV10 single point with band energies, 7 runs (12 atoms, 192 k-points, spin-polarised): from 83 s (bands at 38 k-points) to 3.8 min (bands at 512 k-points) on 16 vCPUs (Intel Xeon), summing to 14 min.", "BoltzTraP2, band interpolation and Boltzmann transport, 4 runs (12 atoms, 9 bands): from 3 s (38 irreducible k-points) to 5 s (220 irreducible k-points) on 4 vCPUs (Intel Xeon), summing to 15 s.", "Together these used 3.8 vCPU-hours."]}}